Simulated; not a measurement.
{"film": "amorphous Sn–Zn oxide (Sn:Zn = 1:2)", "defect": "an oxygen vacancy", "series": "Oxygen vacancies in amorphous Sn–Zn oxide (Sn:Zn = 1:2), from site to site", "method": "Plane-wave PAW DFT in our DFT code, at the one k-point (¼, ¼, ¼) and at the film's own fixed lattice. r²SCAN found the structures, with the middle of a smooth cutoff at 330 eV in the searches and then at 540 eV. HSE06, DD-PBE0 and HISS are single points at those structures, at 510 eV. DD-PBE0 has 1/ε∞ = 0.269 of exact exchange, by the film's calculated ε∞, and HISS is a double range-separated hybrid. An even number of electrons was relaxed without spin, and then tested for a lower magnetic state in r²SCAN, but in the hybrids only at saddles with a narrow gap. \"HSE06, relaxed\" is no single point, but has each structure converged again in HSE06. At each charge DFT relaxed starting structures about the site, and for a full shell that stayed there a learned potential proposed more. The lowest form at the site was taken, which needn't be the lowest in the cell. Where hops were searched, it then settled, step by step, into any lower minimum that it reaches with its electrons kept, either over less than 0.2 eV or, if that minimum is no hop away, by a way no higher than its lowest hop. Values are for the settled form unless they say otherwise. A vacancy lies at that O site of the perfect film which is left over when all O are matched to those by the least movement, so it can move while trapped electrons stay on some of the same metals. An ionised one often settles at another site, and its main level then includes that move. Annealing, which wasn't done, would let an ionised one find lower sites and the glass close up further about it, and so raise its levels. Where no other start held two electrons, some moved metals or an O by 1 to 3 Å to make room for them, and how fast such a form arises is unknown. A formation energy has the Fermi level at the conduction edge, counts O from ½O₂ and H from ½H₂ at rest, and has Kumagai and Oba's correction for a charge's images. A level (q/q′) is the Fermi level at which those charges tie. Levels are counted from the same method's conduction edge in the perfect cell, with its atoms at rest, so a negative one is in the gap and a positive one in the band. That edge is at Γ, from a 2×2×2 mesh. Electrons that spread over more than a quarter of the atoms are the band's, and give no value. Atoms' shares and charges, lengths and harmonic wavenumbers are r²SCAN's. A free energy adds the ideal gas and three modes for each atom that comes or goes, and no other change in the film's vibrations or edges. To see whether the glass itself had relaxed, each full shell's form was undone, with any missing O put back in the best of up to 25 holes. A form one hop away wasn't, and may include such a gain. It's the end of one of the lowest few hops, and others may end lower. A metal counts as bonded to O and to H within 2.6 and 2.35 Å for Sn and 2.5 and 2.25 Å for Zn. A bond to O is broken or made if it passes that by 0.15 Å on both sides. Coordinates are in Å from the O, the vacant site, the H or the middle of two H.", "film's_making": "The film is modelled by 6 cubic and periodic cells of 154 atoms, with no surface and no hydrogen of their own. They're fully oxidised (Sn at +4, Zn at +2), so no cation dopes them, and they have no carriers. A learned potential cooled each from a melt, at 30 K/ps from 1,900 to 700 K, at no pressure. Its cations began mixed at random, and cells so small can't show whether they would separate. 1 more of this film's cells was dropped for beginning to crystallise. r²SCAN relaxed the cells to zero pressure, though a cube keeps a shear stress, mostly of 1 to 2 GPa, and aged them: it put a vacancy (neutral, and +2) or a proton at each O, or a hydride beside each metal atom, relaxed, undid that and relaxed again, and kept forms that were over 0.04 eV lower with no O–O or metal–metal bond. A wider search can still find lower ones. A sputtered or ALD film isn't made so, and its structure may differ.", "known_errors": "A random sample of defects was repeated, across some tens of amorphous oxides of In or Sn with various other cations. At the same structures, 34 r²SCAN levels differed in VASP by 0.03 eV, and 70 formation energies by 0.05 (root mean squares; 2 and 4% of the gap). From each method's conduction edge, 136 levels lay on average 0.53 eV higher in r²SCAN than in the RPA with G₀W₀'s edge, and 0.38 higher in HSE06 (20 and 14% of G₀W₀'s gap). DD-PBE0's and HISS's differed from the RPA's by 2 and 4% of it (root mean squares), though their gaps are 19 and 23% wider. None of those was a one-electron level, or that of a hydroxyl's own search. The following tests are of the same methods in amorphous In–Ga–Zn oxides, and not in this film. At 34 sites r²SCAN's search was repeated with twice the effort and another seed. Of their 60 forms, 49 kept their energy within 0.05 eV. Seven came out lower, by up to 0.4 eV (about 30% of r²SCAN's gap), and four higher, by up to 0.75. Forms in five compositions were relaxed again in cells eight times as large, in r²SCAN at the lower cutoff and with no new search. Some bare vacancies then gave their electrons to the band, and fell by 0.4 to 1.5 eV (30% of r²SCAN's gap or more), so the small cell can hold forms that a film wouldn't. They were all three neutral ones whose filled level lay within 0.3 eV of the conduction edge, three of 13 from there to 0.7, and seven of nine at +1 within 0.6, but none of 13 deeper forms. With electrons kept at the defect, 39 levels moved by 0.05 eV (root mean square; 4% of that gap), and 81 formation energies by 0.06, but 20 others, in which more than five atoms move over 0.5 Å, by 0.18 (15%). Where the ionised vacancy barely stays at its site, how far it settles depends on the search. ", "lab_check": "Nothing that this method gives for defects in this film has been checked against measurements. Against six measured amorphous oxides with Sn or Mg, HSE06's gaps were on average 31% too narrow, and HISS's and DD-PBE0's 12 and 15% off (root mean squares). What follows is of the same method in oxides of In, Ga and Zn alone. We found no measured thermodynamic level or formation energy of this defect in an amorphous film, so those and their trends with composition are unchecked. In crystalline ZnO, each method makes the vacancy deep, with no stable +1 charge, as is observed. Its filled level's depth there was 32% (1.0 eV) less than its absorption peak's energy in HSE06, which misses our bar of 0.8 eV, and 9 to 11% less in DD-PBE0 and HISS. With no bar set, 53 neutral vacancies' filled levels in amorphous InGaZnO₄ were compared with the mean optical depths of states in two sorts of transistor, which were put down to vacancies only by comparison with DFT. On average HSE06's were 17 and 31% too shallow, DD-PBE0's 36 and 13% too deep, and HISS's within 15%. HSE06's gap of amorphous InGaZnO₄ is 21% under measured ones, and DD-PBE0's and HISS's are 8 to 9% over.", "cell": {"atoms": "Sn22 Zn44 O88", "side_Å": 12.36, "film's_density_g/cm³": 5.98}, "site": "cell 1, site 118 (Sn2Zn), an O that was chosen at random, apart from its cell's others", "that_O_in_the_perfect_film": {"its_metals_(and_how_many_O_each_has)": "Sn at 2.00 Å (5 O), Sn at 2.06 Å (6 O), Zn at 2.09 Å (4 O)", "Bader_charge_e": -1.31, "electron's_potential_energy_over_the_mean_at_O_eV": 0.13, "atoms_within_3.5_Å_xyz": "O 0.00 0.00 0.00; Sn -1.51 0.28 1.28; Sn 1.15 -0.40 -1.67; Zn 0.21 2.07 -0.13; O -1.78 1.97 0.03; O 2.67 -0.34 -0.25; O 1.09 0.59 2.49; O 1.41 1.85 -1.58; Zn 2.29 -0.65 1.59; O -0.55 -0.05 -2.86; O -1.32 -1.46 2.35; O 1.16 -2.38 -1.61; O -3.33 -0.42 0.81; Zn 0.21 -2.71 2.18"}, "cell's_gap_eV": {"r²SCAN": 1.38, "HSE06": 2.49, "DD-PBE0": 3.38, "HISS": 3.44, "HSE06, relaxed": 2.54}, "calculated_static_permittivity_in_the_correction": 14.5, "charges": [{"charge": "+2", "starting_structures": "21, of which 21 went to another place or bonding", "has_settled_at_another_O_site": {"its_metals_(and_how_many_O_each_has)": "Zn at 1.95 Å (4 O), Zn at 2.00 Å (4 O), Sn at 2.11 Å (6 O), Sn at 2.12 Å (5 O)", "Bader_charge_e": -1.29, "electron's_potential_energy_over_the_mean_at_O_eV": -0.22}, "from_the_chosen_site_Å": 2.66, "film's_change": {"furthest_move": "O by 2.10 Å", "move_over_0.5_Å": "5 O and 5 Zn", "bonds_broken": "1 Sn–O and 8 Zn–O", "bonds_made": "2 Sn–O and 6 Zn–O"}, "atoms_within_3.5_Å_xyz": "Zn -1.34 0.01 -0.65; O -0.60 1.78 -0.31; Zn 1.63 0.65 -0.77; O -1.19 -1.70 0.23; O 1.55 -1.35 -0.42; Sn 0.65 -1.73 1.27; O -0.14 -0.22 2.36; Sn -0.17 1.69 1.69; O 1.78 1.25 1.09; O 1.14 1.37 -2.55; O -1.90 -0.10 -2.51; O -3.30 0.44 -0.08", "formation_energy_eV": {"r²SCAN": 2.28, "HSE06": 2.46, "DD-PBE0": 3.26, "HISS": 3.48, "HSE06, relaxed": 2.55}, "of_which_the_images'_correction_in_r²SCAN_eV": 0.36}, {"charge": "+1", "starting_structures": "2, of which 1 gave electrons to the conduction band", "trapped_electrons": {"of_the_highest_filled_level": "Sn with 5 O has 28% (and gains 0.53 e)"}, "film's_change": {"furthest_move": "Zn by 0.55 Å", "move_over_0.5_Å": "1 Zn", "bonds_broken": "2 Zn–O", "bonds_made": "1 Zn–O"}, "trapped_electrons'_Kohn–Sham_level_eV": {"r²SCAN": -0.64, "HSE06": -1.22, "DD-PBE0": -2.03, "HISS": -1.82, "HSE06, relaxed": -1.27}, "formation_energy_eV": {"r²SCAN": 3.59, "HSE06": 3.71, "DD-PBE0": 4.16, "HISS": 4.64, "HSE06, relaxed": 3.74}, "of_which_the_images'_correction_in_r²SCAN_eV": 0.12}, {"charge": "0", "starting_structures": "31, of which 9 gave electrons to the conduction band", "trapped_electrons": {"of_the_highest_filled_level": "Sn with 4 O has 28% (and gains 0.93 e), Sn with 5 O has 6% (and gains 0.22 e)", "closest_of_those_metals": "Sn–Sn at 3.67 Å, against 4.03 in the perfect film"}, "film's_change": {"furthest_move": "Zn by 0.54 Å", "move_over_0.5_Å": "1 Zn", "bonds_broken": "2 Zn–O", "bonds_made": "1 Zn–O"}, "atoms_within_3.5_Å_xyz": "Sn -1.21 0.20 1.05; Sn 1.13 -0.38 -1.72; O 2.55 -0.33 -0.28; Zn 0.28 2.61 -0.21; O -1.58 2.11 -0.07; O 1.36 1.87 -1.55; O 1.15 0.66 2.45; O -0.59 -0.01 -2.83; O 1.10 -2.35 -1.60; O -1.29 -1.58 2.30; Zn 2.63 -0.30 1.66; O -3.21 -0.35 0.74; O -1.81 1.67 2.46", "trapped_electrons'_Kohn–Sham_level_eV": {"r²SCAN": -0.71, "HSE06": -1.29, "DD-PBE0": -2.09, "HISS": -1.82, "HSE06, relaxed": -1.33}, "formation_energy_eV": {"r²SCAN": 3.29, "HSE06": 3.16, "DD-PBE0": 3.23, "HISS": 3.7, "HSE06, relaxed": 3.15}, "a_lower_form_one_hop_away": {"hop": "the vacancy moves", "barrier_in_r²SCAN_eV": 1.7, "formation_energy_eV": {"r²SCAN": 2.78, "HSE06": 2.68, "DD-PBE0": 2.75, "HISS": 3.22, "HSE06, relaxed": 2.67}}}], "level_(+2/0)_from_the_conduction_edge_eV": {"r²SCAN": 0.5, "HSE06": 0.35, "DD-PBE0": -0.01, "HISS": 0.11, "HSE06, relaxed": 0.3}, "that_level_with_the_lower_forms_one_hop_away_eV": {"r²SCAN": 0.25, "HSE06": 0.11, "DD-PBE0": -0.25, "HISS": -0.13, "HSE06, relaxed": 0.06}, "stable_charge_at_the_conduction_edge,_before_any_hop": {"r²SCAN": "+2", "HSE06": "+2", "DD-PBE0": "0", "HISS": "+2", "HSE06, relaxed": "+2"}, "those_methods_agree_on_it": false, "levels_with_every_charge_at_the_chosen_site_eV": {"(+1/0)": {"r²SCAN": -0.3, "HSE06": -0.55, "DD-PBE0": -0.93, "HISS": -0.94, "HSE06, relaxed": -0.59}}, "notes": ["At charge +2, the film doesn't go back once the defect is undone, but in r²SCAN stays 0.33 eV over where it began.", "In HISS, the other charge is the stable one after that hop."], "note_on_the_runs": "A run of rough relaxations has up to four, with the time of all and the steps of the longest.", "run_times": ["rough r²SCAN relaxations of a search, in our DFT code, 33 runs (153 to 154 atoms): 64 to 2,017 s each on 4 vCPUs (AMD EPYC, Intel Xeon).", "relaxations with a learned potential, and not DFT (153 atoms): 6 s on one shared H100.", "r²SCAN relaxation and single point, in our DFT code, 5 runs (153 to 154 atoms): 152 to 797 s each on 8 vCPUs (AMD EPYC, Intel Xeon).", "single points in HSE06, DD-PBE0, HISS, with the search for lower states, in our DFT code, 4 runs (153 to 154 atoms): 37 to 137 s each on one H100.", "HSE06 relaxation and single point, in our DFT code, 4 runs (153 to 154 atoms): 27 to 50 s each on one H100.", "the molecule O₂ in each method, in our DFT code (2 atoms): 188 s on 8 vCPUs (Intel Xeon).", "r²SCAN force constants by finite differences, in our DFT code (154 atoms): 712 s on 8 vCPUs (Intel Xeon).", "single points in r²SCAN, HSE06, DD-PBE0, HISS, with the search for lower states, in our DFT code (154 atoms): 136 s on one H100.", "single points in HSE06, with the search for lower states, in our DFT code (154 atoms): 33 s on one H100."]}